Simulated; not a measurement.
{"formula": "C6H8Cl2CuN2", "space_group": "C2/m", "property": "surface energy and band edges", "of": {"face": "(1 0 0)", "termination": "H2Cl, with 2 H at 0.20 Å beneath it as cut"}, "method": {"name": "r²SCAN+rVV10 on a slab, with HSE06 for the band edges that are marked so", "program": "dft", "known_error": "Magnets with a gap are untested, and on ten faces of other crystals ionisation energies were on average 0.8 eV too low in r²SCAN and 0.4 eV off in HSE06, and up to 1.7 and 1.1 too low."}, "notes": ["The slab was started in the crystal's magnetic order, and no other was tried at the face.", "The band edges are the crystal's own, and leave out the face's states in the gap.", "Layers, chains or molecules can stay where the learned potential left them, with forces under the limit, so the outer atoms' moves are unsure.", "The moments are sizes, for each element's outermost atoms, however deep those lie. Each is within a sphere whose radius is about 0.4 of its atom's shortest bond, so a change in that bond at the face changes the value by that alone.", "The cut breaks no bond between nearest neighbours.", "The slab's atoms weren't shaken in DFT, so any distortion that orders the orbitals at the face may have been missed. In our tests with a U on six faces whose ions have a choice of orbitals, shaking lowered two surface energies, by 12 and 23%.", "The slab is bare and stoichiometric. A learned potential (PET-OMat) chose its cut and starting positions, from which r²SCAN+rVV10 relaxed it, with its middle held. A reconstruction may have been missed.", "The remaining notes are on the crystal's structure and ground state.", "r²SCAN binds monovalent Cu in halides too weakly against divalent Cu and the metal, by 0.3 to 0.5 eV for each Cu atom in our tests against measurement. So it makes the real CuCl, CuBr and CuI unstable, and halides with less Cu too stable.", "Without a U, the gap in r²SCAN+rVV10 of a compound with moments on an open d shell can be several times too narrow.", "r²SCAN+rVV10 can choose the wrong magnetic order, or give one to a crystal that really has none."], "values": {"surface_energy_J_per_m2": 0.15, "ionisation_energy_eV": 6.3, "electron_affinity_eV": 4.85, "ionisation_energy_hse06_eV": 7.26, "electron_affinity_hse06_eV": 3.97, "gap_at_face_eV": 1.35, "filled_surface_states_above_valence_top_eV": 0.1, "tensile_surface_stress_averaged_over_directions_N_per_m": 0.1, "outer_atoms_move_out_from_slab_middle_A": {"Cl": 0.0, "H": {"least": 0.01, "greatest": 0.23}}, "moment_within_spheres_of_topmost_atoms_μB": {"Cu": 0.59}, "their_moment_within_spheres_in_the_crystal_μB": {"Cu": 0.59}}, "structure": {"cell": {"a": 12.538, "b": 6.845, "c": 9.427, "beta": 105.69}, "sites": [["N", "8j", 0.0409, 0.2014, 0.3242], ["H", "8j", 0.0647, 0.3584, 0.919], ["H", "8j", 0.1199, 0.1441, 1.0138], ["H", "8j", 0.1662, 0.1813, 0.5196], ["H", "8j", 0.1804, 0.2439, 0.8814], ["Cu", "4i", 0.4574, 0, 0.6646], ["C", "8j", 0.027, 0.1031, 0.7875], ["C", "8j", 0.1019, 0.2178, 0.9077], ["C", "8j", 0.1108, 0.1007, 0.4312], ["Cl", "4i", 0.3134, 0, 0.7646], ["Cl", "4i", 0.3688, 0, 0.3742]], "relaxed_in": "r²SCAN+rVV10", "starting_structure": "a measured one from the Crystallography Open Database", "slab": {"atoms": 228, "thickness_A": 18.1, "surface_cell": {"a": 9.43, "b": 13.69, "gamma": 90.0}}}, "ground_state": {"method": "r²SCAN+rVV10", "program": "dft", "energy_above_hull_meV_per_atom": 241, "magnetic_order": "antiferromagnetic"}, "run_times": {"this_property": ["The learned potential PET-OMat, first guess at the structure, which DFT may not use (76 atoms): 18 s on 4 vCPUs (AMD EPYC).", "The learned potential PET-OMat, screening and relaxations of candidate slabs, 6 runs: from 9 s (at most 96 atoms) to 9.8 min (at most 200 atoms, 1 face) on 16 vCPUs, summing to 29 min.", "r²SCAN+rVV10 relaxation in a fixed cell, 6 runs (spin-polarised, cell with vacuum): from 4.3 min (228 atoms, 4 k-points, 8 steps) to 8.9 min (228 atoms, 4 k-points, 18 steps) on 16 vCPUs (Intel Xeon), summing to 40 min.", "r²SCAN+rVV10 single point, 12 runs (spin-polarised): from 22 s (76 atoms, 18 k-points) to 2.7 min (228 atoms, 6 k-points, cell with vacuum) on 16 vCPUs (Intel Xeon), summing to 15 min.", "r²SCAN+rVV10 single point with band energies, 4 runs (spin-polarised): from 21 s (76 atoms, 12 k-points, bands at 1 k-point) to 8.8 min (228 atoms, 6 k-points, bands at 14 k-points, cell with vacuum) on 16 vCPUs (Intel Xeon), summing to 20 min.", "HSE06 single point with band energies (76 atoms, 12 k-points, bands at 3 k-points, spin-polarised): 76 s on 32 vCPUs (Intel Xeon).", "HSE06 single point, 3 runs (152 atoms, 2 k-points, spin-polarised, cell with vacuum): 2.1 to 5.5 min each on 16 vCPUs (Intel Xeon), summing to 13 min.", "Together these used 32 vCPU-hours.", "These runs were for 3 cuts of its faces together."]}}